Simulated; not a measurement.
{"property": "adsorption energy", "adsorbate": "F", "adsorbate_name": "fluorine atom", "adsorbate_formula": "F", "surface": "bare monoclinic HfO₂(-111)", "series": ["Adsorption of single atoms on bare monoclinic HfO₂(-111), changing the element", "Adsorption of the radicals CH3, NH2, OH and F on bare monoclinic HfO₂(-111), changing the element", "Adsorption of F on bare oxides, changing the oxide", "Adsorption of F on bare HfO₂, changing its form and face", "Adsorption of F on monoclinic HfO₂(-111), changing how the surface is ended"], "definition": "The energy of the slab with one adsorbate, less those of the relaxed clean slab and the free adsorbate, so that a negative one means binding. It has no zero-point, thermal or spin–orbit term.", "method": "Plane-wave PAW DFT, with a dipole correction and Gaussian smearing of 0.01 eV, extrapolated to none. r²SCAN+rVV10 relaxed the slabs at a cutoff of 570 eV with the Γ point. rev-vdW-DF2, RPBE-D3, HSE06-D3 and ωB97M-V are self-consistent single points on those structures, at 510 eV (570 for ωB97M-V). D3 is the dftd3 library's, with zero damping for RPBE and Becke–Johnson damping for HSE06. The free adsorbate is in a box, at Γ. The DFT code's cutoffs are the middle of a smooth edge, and its single points have its search for lower electronic states. Its runs with the adsorbate are spin-polarised, with the total moment held.", "slab": "The slab was cut from the bulk crystal, with 3 trilayers, of which the lowest is held. Its back is bare and relaxed. Its cell has 72 O and 36 Hf, and one adsorbate on one side, which is 0.76 per nm².", "search": "The learned potential PET-MAD with D3 and another learned potential proposed poses from 128 starts and 32 further moves. DFT took a few steps in 10 trials, and went on to relax 3. The search didn't look for reactions with the surface or for sites beneath it, which may lie lower. Starts were put in contact, so a barrier may lie between the gas and a structure here.", "known_errors": "Against 25 measured energies of small molecules on bare MgO, TiO₂ and ZnO, r²SCAN+rVV10 passed our check. It missed them by 0.12 eV on average (20% of their mean), always binding too strongly, and changes between like cases by 0.08 eV (23%). The other methods' errors in the energies were 9% in rev-vdW-DF2, 17% in RPBE-D3, 24% in HSE06-D3 and 19% in ωB97M-V. None of those adsorbates had F, so this case counts as unchecked. In 76 adsorptions of molecules on silicon and, less often, its oxide and nitride, mostly weak ones, the mean differences from our values corrected to CCSD(T) were 8% (0.05 eV) for r²SCAN+rVV10, 10% for rev-vdW-DF2, 12% for ωB97M-V, 15% for RPBE-D3 and 17% for HSE06-D3. In 70 random cases, two searches that were at least as thorough as this one differed by over 0.05 eV in five (by up to 1.2 eV, or about 50%), and in a sixth only one of them found a minimum with the molecule whole. So a lower structure is missed in a few per cent or more. In 25 cases, 1.3 to 2 times the area moved the energy by 0.02 eV on average (1%), and 0.19 at most. In 27 cases on nine crystalline faces, a slab half as thick again moved it by 0.01 eV on average (1%) and 0.08 at most, but on rutile TiO₂(110) the thickness moved it by up to 0.3 eV (12%).", "adsorption_energy_eV": {"r²SCAN+rVV10": -3.22, "rev-vdW-DF2": -3.19, "RPBE-D3": -2.83, "HSE06-D3": -2.85, "ωB97M-V": -3.03}, "agreement": "The 5 functionals agree on the sign. They span 0.39 eV, or 12% of r²SCAN+rVV10's value.", "the_same_from_half_of_F2_eV": {"r²SCAN+rVV10": -2.35, "rev-vdW-DF2": -2.01, "RPBE-D3": -1.85, "HSE06-D3": -2.08, "ωB97M-V": -2.21}, "in_r²SCAN+rVV10": {"geometry": {"about": "A bond here is a distance within 0.4 Å of the sum of two covalent radii, or 0.3 Å with H.", "binding": "It is bonded to 2 Hf of the surface.", "bonds_to_the_surface": {"adsorbate F to surface Hf (which had bonds to 6 O)": {"ang": [2.04, 2.71], "bond_index_ICOBI": [0.55, 0.1]}}, "height_of_its_lowest_F_over_the_outermost_O_ang": 0.23, "largest_move_in_the_slab_but_for_H_ang": {"O": 0.48}, "shortest_distance_to_its_periodic_images_ang": 11.87}, "parts_of_the_energy_eV": {"straining_the_slab": 2.26, "joining_the_two_in_those_shapes": -5.48}, "rVV10's_term_within_the_whole_eV": -0.13, "bader_charges_e": {"net_on_the_adsorbate's_atoms": -0.78, "at_its_closest_bonds_before_and_after": {"surface Hf (which had bonds to 6 O)": [2.69, 2.74]}}, "shift_of_the_vacuum_level_on_adsorption_eV": 0.11, "moments_muB": {"free_adsorbate": 1.0, "clean_slab": 0.0, "slab_with_the_adsorbate": 1.0, "of_which_on_the_adsorbate_by_hirshfeld": 0.0, "largest_on_an_atom_of_the_slab": {"O": 0.8}}, "vibrations": {"about": "Harmonic and unscaled. The slab is fixed. Modes against the surface are rough, and those under 100 cm⁻¹ aren't listed.", "adsorbed_per_cm": [462, 226, 169], "change_of_zero_point_energy_on_adsorption_eV": 0.05}, "other_relaxed_structures": [{"binding": "It is bonded to 1 Hf of the surface.", "closest_bonds": ["adsorbate F to surface Hf (which had bonds to 6 O), 1.93 Å"], "energy_from_the_same_zero_eV": -3.11}], "structure": {"about": "In Å, from the slab's nearest atom, with z along the outward normal.", "cell_ang": [[11.87, 0.0, 0.0], [-4.945, 11.033, 0.0], [0.0, 0.0, 26.0]], "adsorbate": ["F 0.49 1.20 1.57"], "nearest_atoms_of_the_slab": ["Hf 0.00 0.00 0.00", "O 2.07 -0.55 0.65", "O 1.25 1.48 -0.89", "O -1.25 1.78 -0.27", "O 1.95 3.32 0.80", "Hf 2.92 1.41 0.39", "Hf 0.03 3.37 -0.10", "O -1.92 -0.53 0.47", "O -1.07 4.14 1.31", "O 0.41 -2.04 -0.56"]}}, "orbital_levels_from_the_vacuum_eV": {"about": "A thin slab's edges differ from a thick crystal's, and may be those of either face. An empty level within 1.2 eV of the vacuum is left out.", "r²SCAN+rVV10": {"clean_slab_over_the_whole_zone": {"highest_filled": -6.84, "lowest_empty": -2.36}, "free_adsorbate": {"highest_filled": -10.74, "lowest_empty": -8.07}, "clean_slab_on_the_mesh": {"highest_filled": -6.86, "lowest_empty": -2.3}, "with_the_adsorbate_on_the_mesh": {"highest_filled": -6.97, "lowest_empty": -5.9, "shares_of_those_on_the_adsorbate": [0.0, 0.0]}}, "HSE06": {"clean_slab_over_the_whole_zone": {"highest_filled": -7.52, "lowest_empty": -1.91}, "free_adsorbate": {"highest_filled": -12.13, "lowest_empty": -7.11}, "with_the_adsorbate_on_the_mesh": {"highest_filled": -7.64, "lowest_empty": -5.29, "shares_of_those_on_the_adsorbate": [0.0, 0.0]}}}, "runs_below": "They are those on the slab with its adsorbate, and any that ran out of memory. The references' had like inputs, and are left out with their warnings. The first steps were stopped after six on purpose, which the DFT code can call a failure.", "run_times": ["relaxations with a learned potential, and not DFT, 2 runs (109 atoms): 1 to 9 s each on one shared H100.", "anneals by molecular dynamics, and relaxations with a learned potential, and not DFT (109 atoms): 15 s on one shared H100.", "search for poses with the learned potential PET-MAD-S 1.6.0 and D3 (109 atoms): 354 s on 16 vCPUs (Intel Xeon).", "r²SCAN+rVV10 first steps from several poses in the DFT code, 3 runs (109 atoms): 308 to 624 s each on 8 vCPUs (AMD EPYC).", "r²SCAN+rVV10 relaxation, 3 runs (109 atoms): 130 to 275 s each on 8 vCPUs (AMD EPYC).", "r²SCAN+rVV10 forces at displaced structures, for vibrations, in the DFT code (109 atoms): 394 s on 8 vCPUs (AMD EPYC).", "r²SCAN+rVV10 single point, 2 runs (109 atoms): 147 to 340 s each on 8 vCPUs (AMD EPYC).", "rev-vdW-DF2 and RPBE single points (109 atoms): 174 s on 8 vCPUs (AMD EPYC).", "HSE06 single point (109 atoms): 40 s on one H200.", "ωB97M-V single point (109 atoms): 88 s on one H200."]}